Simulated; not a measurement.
{"formula": "FeOF", "space_group": "P2_1", "property": "magnetic ground state among collinear orders", "method": {"name": "r²SCAN+U (U = 2.5 eV on Fe)", "program": "dft", "known_error": "On oxides and halides with a U in our tests, it told rightly whether a magnet has a net moment or is an antiferromagnet in 158 of 184, missed measured ordered moments by 0.3 μB on average, and gave an order to 10 of 11 that really have none. Its competing phases and elements may have used any of our builds. Put on one zero, their energies agreed within 0.13 meV per atom in nine of ten, but about one magnetic run in fifty ended in another state."}, "notes": ["The moments are spins alone, and a site's is that within a sphere whose radius is about 0.4 of its atom's shortest bond.", "A label such as Fe1 counts that element's sites, in the structure's order.", "In our tests on oxides, the gap in r²SCAN with a U missed measured ones by 0.5 eV on average, and was about as often too wide as too narrow."], "caution": "Some of these results are doubtful; see the notes after them.", "structure": {"cell": {"a": 4.685, "b": 4.719, "c": 9.019, "beta": 90.09}, "sites": [["Fe", "2a", 0.1995, 0, 0.0842], ["Fe", "2a", 0.2167, 0.0172, 0.7492], ["Fe", "2a", 0.2908, 0.9443, 0.4166], ["O", "2a", 0.055, 0.8064, 0.914], ["O", "2a", 0.0626, 0.7991, 0.2533], ["O", "2a", 0.4363, 0.1589, 0.5831], ["F", "2a", 0.042, 0.7768, 0.5828], ["F", "2a", 0.4466, 0.1992, 0.9184], ["F", "2a", 0.4606, 0.1816, 0.2485]], "relaxed_in": "r²SCAN+U (U = 2.5 eV on Fe)", "starting_structure": "a calculated one from the Materials Project"}, "values": {"magnetic_order": "antiferromagnetic", "kind_of_order_is_decided_in_this_method": true, "net_moment_μB_per_formula_unit": 0.0, "site_moments_μB": {"Fe1": [3.85, -3.85], "Fe2": [3.87, -3.87], "Fe3": [3.85, -3.85], "O1": [0.08, -0.08], "O2": [0.07, -0.07], "O3": [0.04, -0.04], "F1": [0.09, -0.09], "F2": [0.07, -0.07], "F3": [0.07, -0.07]}, "list_of_orders": [{"order": "the ground state's order (spins opposed in none of the Fe1–Fe2 pairs at 3.05 Å, none of the Fe2–Fe3 pairs at 3.06 Å, none of the Fe1–Fe3 pairs at 3.06 Å, all of the Fe1–Fe2 pairs at 3.39 Å, all of the Fe2–Fe3 pairs at 3.50 Å, all of the Fe1–Fe2 pairs at 3.51 Å and all of the Fe2–Fe3 pairs at 3.86 Å)", "energy_meV_per_magnetic_atom": -206}, {"order": "spins opposed in all of the Fe1–Fe2 pairs at 3.05 Å, none of the Fe2–Fe3 pairs at 3.06 Å, none of the Fe1–Fe3 pairs at 3.06 Å, all of the Fe1–Fe2 pairs at 3.39 Å, all of the Fe2–Fe3 pairs at 3.50 Å, all of the Fe1–Fe2 pairs at 3.51 Å and all of the Fe2–Fe3 pairs at 3.86 Å", "energy_meV_per_magnetic_atom": -186}, {"order": "spins opposed in none of the Fe1–Fe2 pairs at 3.05 Å, all of the Fe2–Fe3 pairs at 3.06 Å, none of the Fe1–Fe3 pairs at 3.06 Å, all of the Fe1–Fe2 pairs at 3.39 Å, all of the Fe2–Fe3 pairs at 3.50 Å, all of the Fe1–Fe2 pairs at 3.51 Å and all of the Fe2–Fe3 pairs at 3.86 Å", "energy_meV_per_magnetic_atom": -184}, {"order": "parallel spins", "energy_meV_per_magnetic_atom": 0}]}, "ground_state": {"method": "r²SCAN+U", "program": "dft", "energy_above_hull_meV_per_atom": 19}, "notes_on_the_results": {"notes": ["By their coarse meshes of k-points, the list's energies can be several meV off.", "Another structure of this formula, one from the Materials Project in space group P4_2/m, lies 17 meV per atom below the crystal.", "Spins are parallel out to 3.04 Å, and opposed in all of the Fe1–Fe2 pairs at 3.36 Å and in all of the Fe1–Fe1 pairs at 3.37 Å. The spins form alternating (010) layers, 2.4 Å apart.", "This is the lowest state found from 45 collinear starts. The list's distances and energies, per Fe, are from rougher runs with fewer k-points, on the structure relaxed from parallel spins. With the two compared states relaxed and with the full k-points, this state lies 220 meV per Fe below parallel spins. The list leaves out further states, from −179 up."]}}